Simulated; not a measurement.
{"formula": "RbClF6", "space_group": "R-3", "property": "refractive index and optical absorption", "method": {"name": "r²SCAN by independent particles, moved to HSE06's gap, without excitons, local fields, phonons or spin–orbit coupling", "program": "dft", "known_error": "In our tests on 54 crystals with direct gaps over 1.2 eV, it missed the refractive index measured below the gap by 3% on average, while Abbe numbers were about a quarter too high, and absorption near the edge was often only half the measured."}, "notes": ["The onsets rest on HSE06's gap, which is too narrow in such halides, and leave out excitons, which lower a real edge and so take back part of that error. In our tests on five, that gap lay from 1.5 eV under the measured edge of absorption to 0.3 above it.", "Coordinates of k are in the reciprocal axes of the conventional cell.", "The remaining notes are on the crystal's structure and ground state.", "The gap of a halide in r²SCAN is typically 25 to 35% too narrow, by our tests."], "structure": {"cell": {"a": 7.541, "c": 7.437}, "sites": [["Rb", "3a", 0, 0, 0], ["Cl", "3b", 0, 0, 0.5], ["F", "18f", 0.0582, 0.2155, 0.6414]], "relaxed_in": "r²SCAN", "starting_structure": "a calculated one from the Alexandria database"}, "values": {"refractive_index_at_long_wavelengths": 1.78, "electronic_permittivity": 3.16, "refractive_index_at_589_nm": 1.84, "refractive_index_at_589_nm_by_polarisation": {"across c": 1.84, "along c": 1.85}, "birefringence_at_long_wavelengths": 0.01, "birefringence_at_589_nm": 0.009, "abbe_number": 16, "onset_of_direct_absorption_at_1_per_μm_eV": 4.63, "onset_above_band_gap_eV": 0.04, "onset_of_direct_absorption_at_10_per_μm_eV": 4.63, "direct_absorption_at_589_nm_per_μm": 0, "efficiency_of_an_ideal_solar_cell_0.5_μm_thick_by_direct_absorption_percent": 0.0}, "ground_state": {"method": "r²SCAN", "program": "dft", "energy_above_hull_meV_per_atom": 0, "magnetic_order": "none"}, "notes_on_the_results": {"notes": ["Every transition is moved up by 0.92 eV, which makes the least direct gap 4.63 eV, as in HSE06. The band gap in HSE06 is 4.59 eV, and without phonons nothing is absorbed between the two.", "The transition across r²SCAN's least direct gap, at the zone-boundary point k = (0.5, 0, 0.5), is weak: its Kane energy 2|p|²/m is 0.90 eV, as a mean over polarisations (1.1 across c and 0.43 along c). No transition at that point up to 3.0 eV higher has a mean Kane energy of 1 eV. But absorption is strong just above that gap, so the transition across the least direct gap doesn't describe the edge.", "Up to 12 eV, the mean ε₂, smoothed by 0.1 eV, has peaks of 14 at 4.8 eV, 2.4 at 6.4 eV, 0.50 at 7.1 eV and 15 at 8.3 eV."]}, "run_times": {"this_property": ["HSE06 single point with band energies (8 atoms, 54 k-points, bands at 3 k-points): 8 s on 16 vCPUs (Intel Xeon).", "r²SCAN single point with independent-particle optics (8 atoms, 162 k-points, 56 bands, k·p interpolation between the k-points): 17 s on 4 vCPUs (Intel Xeon).", "r²SCAN single point with independent-particle optics (8 atoms, 162 k-points, 1 k-point for the optics, 15 empty bands): 8 s on 4 vCPUs (Intel Xeon).", "Together these used 3.8 vCPU-minutes."]}}